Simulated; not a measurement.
{"material": "amorphous Be₂Pr₂O₅ on GaN", "family": "amorphous insulators on GaN and silicon carbide", "design": {"channel": "GaN", "host": "Pr", "guest": "Be", "share": 0.5, "nitrogen": 0}, "what": "one periodic stack of amorphous Be₂Pr₂O₅ and GaN(0001), with two interfaces", "formula": "Be26Ga120Pr26H18N120O74", "method": "Quenched from the melt with the learned potential PET-MAD, and partly relaxed in r²SCAN (our DFT code) with the channel's inner planes held. The barriers use this stack's line-up, HSE06 edges for the channel, and dielectric-dependent PBE0 edges for the vibrating glass. The channel is two mirrored halves, whose backs are capped with hydrogen and face each other across a gap.", "check_against_measurements": {"summary": "Barriers for holes were compared with 18 photoemission values from three groups, mostly of simple oxides on GaN. A change of insulator within one group's values was 0.63 eV off, against 1.03 eV for predicting no change, but among the metal oxides alone it was hardly better than predicting no change. Barriers for electrons failed the same check (1.6 eV off, no better than no change), and oxynitrides, the interface's own dipole and the other properties are unchecked.", "properties": {"barrier for holes": {"bar": "missed, with an error in a change of 0.63 eV, where 0.5 was allowed and predicting no change gives 1.03", "least_change_taken_as_resolved": "0.65 eV"}}, "failed": {"barrier for electrons": "an error in a change of 1.63 eV, against a bar of 0.50 and 1.60 for predicting no change"}}, "known_limit": "Against 12 measured cases on GaN and SiC, ten of this method's conduction edges were within about 0.8 eV, as often high as low. MgO's was about 3 eV too low, and that of an oxide of Al and Ti 1.5 eV too high. So a change in the barrier for electrons between insulators was no better than predicting none. Where our DFT code holds a lanthanide's 4f shell in the core, it uses pslibrary's PAW files with an added f projector. That projector was set by agreement with VASP, so a repeat in VASP isn't wholly independent.", "caveats": ["The learned potential treated Pr as La. DFT has Pr with its 4f shell in the core, so the edges leave out any 4f levels.", "By our own rule, a cell is partly crystallised if its cations' strongest Bragg peak is over half a perfect crystal's. Glassy ones have 0.15 to 0.4 of it, and some lie between.", "The hybrid's gaps of these glasses can miss those of real films by about 2 eV either way. Silica's is 9.9 eV against a measured 8.9 (Afanas'ev and Stesmans, 2000), and MgO's barriers on GaN are 2.3 eV for holes and 0.1 for electrons, against a measured 1.2 and 2.8 (Supardan and colleagues, 2019)."], "quench_ps": 13.8, "partly_crystallised": false, "strongest_bragg_peak_of_the_cations": 0.141, "barriers_ev": {"electrons": 1.359, "holes": 1.418}, "r2scan_gap_at_one_k_point_ev": 2.187, "largest_force_left_ev_angstrom": 0.043, "structure_from_learned_potential": {"lattice_angstrom": [[9.567, 5.524, 0.0], [-9.567, 5.524, 0.0], [0.0, 0.0, 46.473]], "sites_fractional": [["Ga", 0.0006, 0.5006, 0.6047], ["Ga", 0.1719, 0.8344, 0.601], ["Ga", 0.0017, 0.9956, 0.6035], ["Ga", 0.168, 0.329, 0.6033], ["Ga", 0.3279, 0.6598, 0.6022], ["Ga", 0.3378, 0.169, 0.6041], ["Ga", 0.4979, 0.4998, 0.6019], ["Ga", 0.6694, 0.8334, 0.601], ["Ga", 0.5006, 0.9974, 0.6001], ["Ga", 0.6674, 0.3271, 0.6055], ["Ga", 0.8223, 0.6601, 0.6049], ["Ga", 0.8396, 0.1706, 0.6057], ["N", 0.1656, 0.6645, 0.5892], ["N", 0.3372, 0.0043, 0.5888], ["N", 0.1677, 0.1624, 0.5897], ["N", 0.3301, 0.4962, 0.5889], ["N", 0.498, 0.8286, 0.5885], ["N", 0.505, 0.3348, 0.59], ["N", 0.6652, 0.666, 0.5884], ["N", 0.8364, 0.0029, 0.5907], ["N", 0.6709, 0.164, 0.5903], ["N", 0.8312, 0.4975, 0.5913], ["N", 0.9965, 0.8249, 0.5906], ["N", 0.0029, 0.3335, 0.5903], ["Ga", 0.1661, 0.6656, 0.5474], ["Ga", 0.3337, 0.0014, 0.5471], ["Ga", 0.1671, 0.1662, 0.5479], ["Ga", 0.3327, 0.4993, 0.5473], ["Ga", 0.4995, 0.8321, 0.547], ["Ga", 0.5011, 0.3333, 0.5481], ["Ga", 0.6669, 0.6663, 0.5471], ["Ga", 0.8343, 0.0015, 0.5481], ["Ga", 0.6684, 0.1674, 0.548], ["Ga", 0.833, 0.4998, 0.5488], ["Ga", 0.9986, 0.8317, 0.5481], ["Ga", 0.0004, 0.3333, 0.5483], ["N", 0.0, 0.5, 0.5341], ["N", 0.1667, 0.8333, 0.5341], ["N", 0.0, 0.0, 0.5341], ["N", 0.1667, 0.3333, 0.5341], ["N", 0.3333, 0.6667, 0.5341], ["N", 0.3333, 0.1667, 0.5341], ["N", 0.5, 0.5, 0.5341], ["N", 0.6667, 0.8333, 0.5341], ["N", 0.5, 0.0, 0.5341], ["N", 0.6667, 0.3333, 0.5341], ["N", 0.8333, 0.6667, 0.5341], ["N", 0.8333, 0.1667, 0.5341], ["Ga", 0.0, 0.5, 0.492], ["Ga", 0.1667, 0.8333, 0.492], ["Ga", 0.0, 0.0, 0.492], ["Ga", 0.1667, 0.3333, 0.492], ["Ga", 0.3333, 0.6667, 0.492], ["Ga", 0.3333, 0.1667, 0.492], ["Ga", 0.5, 0.5, 0.492], ["Ga", 0.6667, 0.8333, 0.492], ["Ga", 0.5, 0.0, 0.492], ["Ga", 0.6667, 0.3333, 0.492], ["Ga", 0.8333, 0.6667, 0.492], ["Ga", 0.8333, 0.1667, 0.492], ["N", 0.1667, 0.6667, 0.4782], ["N", 0.3333, 1.0, 0.4782], ["N", 0.1667, 0.1667, 0.4782], ["N", 0.3333, 0.5, 0.4782], ["N", 0.5, 0.8333, 0.4782], ["N", 0.5, 0.3333, 0.4782], ["N", 0.6667, 0.6667, 0.4782], ["N", 0.8333, 1.0, 0.4782], ["N", 0.6667, 0.1667, 0.4782], ["N", 0.8333, 0.5, 0.4782], ["N", 0.0, 0.8333, 0.4782], ["N", 1.0, 0.3333, 0.4782], ["Ga", 0.1667, 0.6667, 0.4361], ["Ga", 0.3333, 1.0, 0.4361], ["Ga", 0.1667, 0.1667, 0.4361], ["Ga", 0.3333, 0.5, 0.4361], ["Ga", 0.5, 0.8333, 0.4361], ["Ga", 0.5, 0.3333, 0.4361], ["Ga", 0.6667, 0.6667, 0.4361], ["Ga", 0.8333, 1.0, 0.4361], ["Ga", 0.6667, 0.1667, 0.4361], ["Ga", 0.8333, 0.5, 0.4361], ["Ga", 0.0, 0.8333, 0.4361], ["Ga", 1.0, 0.3333, 0.4361], ["N", 0.0, 0.5, 0.4223], ["N", 0.1667, 0.8333, 0.4223], ["N", 0.0, 0.0, 0.4223], ["N", 0.1667, 0.3333, 0.4223], ["N", 0.3333, 0.6667, 0.4223], ["N", 0.3333, 0.1667, 0.4223], ["N", 0.5, 0.5, 0.4223], ["N", 0.6667, 0.8333, 0.4223], ["N", 0.5, 0.0, 0.4223], ["N", 0.6667, 0.3333, 0.4223], ["N", 0.8333, 0.6667, 0.4223], ["N", 0.8333, 0.1667, 0.4223], ["Ga", 0.0, 0.5, 0.3802], ["Ga", 0.1667, 0.8333, 0.3802], ["Ga", 0.0, 0.0, 0.3802], ["Ga", 0.1667, 0.3333, 0.3802], ["Ga", 0.3333, 0.6667, 0.3802], ["Ga", 0.3333, 0.1667, 0.3802], ["Ga", 0.5, 0.5, 0.3802], ["Ga", 0.6667, 0.8333, 0.3802], ["Ga", 0.5, 0.0, 0.3802], ["Ga", 0.6667, 0.3333, 0.3802], ["Ga", 0.8333, 0.6667, 0.3802], ["Ga", 0.8333, 0.1667, 0.3802], ["N", 0.1667, 0.6667, 0.3664], ["N", 0.3333, 1.0, 0.3664], ["N", 0.1667, 0.1667, 0.3664], ["N", 0.3333, 0.5, 0.3664], ["N", 0.5, 0.8333, 0.3664], ["N", 0.5, 0.3333, 0.3664], ["N", 0.6667, 0.6667, 0.3664], ["N", 0.8333, 1.0, 0.3664], ["N", 0.6667, 0.1667, 0.3664], ["N", 0.8333, 0.5, 0.3664], ["N", 0.0, 0.8333, 0.3664], ["N", 1.0, 0.3333, 0.3664], ["H", 0.3333, 1.0, 0.3445], ["H", 0.1667, 0.1667, 0.3445], ["H", 0.3333, 0.5, 0.3445], ["H", 0.5, 0.8333, 0.3445], ["H", 0.6667, 0.6667, 0.3445], ["H", 0.6667, 0.1667, 0.3445], ["H", 0.8333, 0.5, 0.3445], ["H", 0.0, 0.8333, 0.3445], ["H", 1.0, 0.3333, 0.3445], ["Ga", 0.9956, 0.4895, 0.9993], ["Ga", 0.1677, 0.8346, 0.0007], ["Ga", 0.9934, 0.0026, 0.0011], ["Ga", 0.1739, 0.3365, 0.9999], ["Ga", 0.3326, 0.6672, 0.999], ["Ga", 0.3324, 0.16, 0.9987], ["Ga", 0.5055, 0.4997, 0.9977], ["Ga", 0.6623, 0.8276, 0.002], ["Ga", 0.5004, 0.9994, 0.0012], ["Ga", 0.666, 0.3302, 0.0011], ["Ga", 0.8408, 0.6656, 0.9993], ["Ga", 0.8259, 0.1604, 0.0023], ["N", 0.1618, 0.6622, 0.0128], ["N", 0.3338, 0.9986, 0.0146], ["N", 0.1681, 0.1661, 0.0125], ["N", 0.3397, 0.5031, 0.0131], ["N", 0.4964, 0.8309, 0.0141], ["N", 0.4963, 0.3294, 0.0129], ["N", 0.671, 0.6637, 0.0133], ["N", 0.8276, 0.9961, 0.0156], ["N", 0.664, 0.1642, 0.0157], ["N", 0.8339, 0.4966, 0.0138], ["N", 0.0018, 0.838, 0.0135], ["N", 0.0002, 0.3261, 0.0135], ["Ga", 0.1661, 0.6659, 0.0553], ["Ga", 0.3336, 0.0003, 0.0562], ["Ga", 0.1675, 0.1669, 0.0554], ["Ga", 0.3351, 0.5009, 0.0553], ["Ga", 0.4992, 0.8329, 0.0561], ["Ga", 0.4991, 0.333, 0.0553], ["Ga", 0.6672, 0.6655, 0.0555], ["Ga", 0.8327, 0.9995, 0.0569], ["Ga", 0.6662, 0.1664, 0.0568], ["Ga", 0.8337, 0.4998, 0.0558], ["Ga", 0.0001, 0.8338, 0.0557], ["Ga", 0.0003, 0.3327, 0.0558], ["N", 0.0, 0.5, 0.0697], ["N", 0.1667, 0.8333, 0.0697], ["N", 0.0, 0.0, 0.0697], ["N", 0.1667, 0.3333, 0.0697], ["N", 0.3333, 0.6667, 0.0697], ["N", 0.3333, 0.1667, 0.0697], ["N", 0.5, 0.5, 0.0697], ["N", 0.6667, 0.8333, 0.0697], ["N", 0.5, 0.0, 0.0697], ["N", 0.6667, 0.3333, 0.0697], ["N", 0.8333, 0.6667, 0.0697], ["N", 0.8333, 0.1667, 0.0697], ["Ga", 0.0, 0.5, 0.1118], ["Ga", 0.1667, 0.8333, 0.1118], ["Ga", 0.0, 0.0, 0.1118], ["Ga", 0.1667, 0.3333, 0.1118], ["Ga", 0.3333, 0.6667, 0.1118], ["Ga", 0.3333, 0.1667, 0.1118], ["Ga", 0.5, 0.5, 0.1118], ["Ga", 0.6667, 0.8333, 0.1118], ["Ga", 0.5, 0.0, 0.1118], ["Ga", 0.6667, 0.3333, 0.1118], ["Ga", 0.8333, 0.6667, 0.1118], ["Ga", 0.8333, 0.1667, 0.1118], ["N", 0.1667, 0.6667, 0.1255], ["N", 0.3333, 1.0, 0.1255], ["N", 0.1667, 0.1667, 0.1255], ["N", 0.3333, 0.5, 0.1255], ["N", 0.5, 0.8333, 0.1255], ["N", 0.5, 0.3333, 0.1255], ["N", 0.6667, 0.6667, 0.1255], ["N", 0.8333, 1.0, 0.1255], ["N", 0.6667, 0.1667, 0.1255], ["N", 0.8333, 0.5, 0.1255], ["N", 0.0, 0.8333, 0.1255], ["N", 1.0, 0.3333, 0.1255], ["Ga", 0.1667, 0.6667, 0.1677], ["Ga", 0.3333, 1.0, 0.1677], ["Ga", 0.1667, 0.1667, 0.1677], ["Ga", 0.3333, 0.5, 0.1677], ["Ga", 0.5, 0.8333, 0.1677], ["Ga", 0.5, 0.3333, 0.1677], ["Ga", 0.6667, 0.6667, 0.1677], ["Ga", 0.8333, 1.0, 0.1677], ["Ga", 0.6667, 0.1667, 0.1677], ["Ga", 0.8333, 0.5, 0.1677], ["Ga", 0.0, 0.8333, 0.1677], ["Ga", 1.0, 0.3333, 0.1677], ["N", 0.0, 0.5, 0.1814], ["N", 0.1667, 0.8333, 0.1814], ["N", 0.0, 0.0, 0.1814], ["N", 0.1667, 0.3333, 0.1814], ["N", 0.3333, 0.6667, 0.1814], ["N", 0.3333, 0.1667, 0.1814], ["N", 0.5, 0.5, 0.1814], ["N", 0.6667, 0.8333, 0.1814], ["N", 0.5, 0.0, 0.1814], ["N", 0.6667, 0.3333, 0.1814], ["N", 0.8333, 0.6667, 0.1814], ["N", 0.8333, 0.1667, 0.1814], ["Ga", 0.0, 0.5, 0.2235], ["Ga", 0.1667, 0.8333, 0.2235], ["Ga", 0.0, 0.0, 0.2235], ["Ga", 0.1667, 0.3333, 0.2235], ["Ga", 0.3333, 0.6667, 0.2235], ["Ga", 0.3333, 0.1667, 0.2235], ["Ga", 0.5, 0.5, 0.2235], ["Ga", 0.6667, 0.8333, 0.2235], ["Ga", 0.5, 0.0, 0.2235], ["Ga", 0.6667, 0.3333, 0.2235], ["Ga", 0.8333, 0.6667, 0.2235], ["Ga", 0.8333, 0.1667, 0.2235], ["N", 0.1667, 0.6667, 0.2373], ["N", 0.3333, 1.0, 0.2373], ["N", 0.1667, 0.1667, 0.2373], ["N", 0.3333, 0.5, 0.2373], ["N", 0.5, 0.8333, 0.2373], ["N", 0.5, 0.3333, 0.2373], ["N", 0.6667, 0.6667, 0.2373], ["N", 0.8333, 1.0, 0.2373], ["N", 0.6667, 0.1667, 0.2373], ["N", 0.8333, 0.5, 0.2373], ["N", 0.0, 0.8333, 0.2373], ["N", 1.0, 0.3333, 0.2373], ["H", 0.3333, 1.0, 0.2593], ["H", 0.1667, 0.1667, 0.2593], ["H", 0.3333, 0.5, 0.2593], ["H", 0.5, 0.8333, 0.2593], ["H", 0.6667, 0.6667, 0.2593], ["H", 0.6667, 0.1667, 0.2593], ["H", 0.8333, 0.5, 0.2593], ["H", 0.0, 0.8333, 0.2593], ["H", 1.0, 0.3333, 0.2593], ["O", 0.498, 0.5202, 0.6413], ["O", 0.0439, 0.3627, 0.6872], ["O", 0.4884, 0.6527, 0.9047], ["O", 0.2395, 0.7041, 0.8402], ["O", 0.9851, 0.7904, 0.9068], ["Pr", 0.5552, 0.5885, 0.8591], ["Pr", 0.9412, 0.7046, 0.8619], ["Be", 0.1364, 0.6695, 0.8134], ["O", 0.5366, 0.9241, 0.722], ["O", 0.4867, 0.9529, 0.6403], ["O", 0.8729, 0.2307, 0.8567], ["O", 0.3246, 0.1274, 0.9577], ["Be", 0.5115, 0.2891, 0.8419], ["Pr", 0.1069, 0.9976, 0.9308], ["O", 0.7028, 0.4314, 0.7851], ["O", 0.1937, 0.3646, 0.9599], ["O", 0.174, 0.7324, 0.7834], ["Be", 0.9272, 0.8972, 0.7204], ["O", 0.7784, 0.7754, 0.8638], ["O", 0.8062, 0.9354, 0.7013], ["O", 0.353, 0.6796, 0.6424], ["O", 0.7632, 0.4718, 0.7244], ["Pr", 0.2838, 0.3609, 0.7786], ["O", 0.3107, 0.4486, 0.872], ["Pr", 0.589, 0.4138, 0.6724], ["O", 0.6349, 0.814, 0.6407], ["O", 0.6624, 0.1817, 0.916], ["O", 0.9612, 0.0295, 0.9618], ["Pr", 0.3097, 0.1217, 0.7182], ["O", 0.1426, 0.3279, 0.8207], ["Be", 0.1233, 0.6202, 0.7224], ["Be", 0.5869, 0.7213, 0.8011], ["Be", 0.389, 0.8604, 0.708], ["O", 0.8145, 0.2554, 0.7192], ["Be", 0.6285, 0.6721, 0.6524], ["O", 0.0103, 0.498, 0.6435], ["O", 0.1992, 0.5069, 0.9147], ["Be", 0.7251, 0.7735, 0.6988], ["Pr", 0.7323, 0.3231, 0.8771], ["O", 0.6557, 0.4499, 0.842], ["Pr", 0.8432, 0.0062, 0.8735], ["O", 0.1945, 0.8595, 0.9611], ["Be", 0.7133, 0.3172, 0.7203], ["Pr", 0.4828, 0.1745, 0.7846], ["Be", 0.6737, 0.4992, 0.8106], ["O", 0.0544, 0.475, 0.7389], ["Be", 0.2504, 0.516, 0.9472], ["O", 0.4262, 0.5769, 0.758], ["O", 0.0083, 0.0587, 0.8275], ["Pr", 0.7705, 0.0291, 0.7489], ["Be", 0.8801, 0.6187, 0.7178], ["O", 0.5723, 0.2332, 0.7046], ["Pr", 0.6269, 0.556, 0.7523], ["O", 0.1414, 0.9359, 0.8475], ["Be", 0.346, 0.9821, 0.9488], ["Pr", 0.8921, 0.3933, 0.7797], ["O", 0.7764, 0.656, 0.6448], ["Be", 0.4953, 0.8127, 0.6418], ["O", 0.785, 0.1283, 0.9621], ["O", 0.1897, 0.3204, 0.6429], ["O", 0.4987, 0.0139, 0.9607], ["O", 0.3176, 0.9719, 0.7554], ["Be", 0.0093, 0.1874, 0.8132], ["Pr", 0.2262, 0.2171, 0.8574], ["O", 0.8673, 0.2006, 0.6463], ["O", 0.0273, 0.6668, 0.7091], ["Pr", 0.6383, 0.1019, 0.6783], ["Be", 0.1953, 0.8788, 0.7763], ["O", 0.5702, 0.1814, 0.8347], ["Be", 0.9705, 0.3614, 0.6576], ["O", 0.6612, 0.2985, 0.9625], ["O", 0.6707, 0.4995, 0.9009], ["O", 0.9933, 0.5393, 0.8204], ["O", 0.2836, 0.7018, 0.715], ["Pr", 0.9898, 0.269, 0.9335], ["Be", 0.7977, 0.9851, 0.953], ["O", 0.9625, 0.5241, 0.886], ["O", 0.4524, 0.3248, 0.7523], ["Pr", 0.5136, 0.3153, 0.9306], ["O", 0.918, 0.9323, 0.752], ["Be", 0.0607, 0.014, 0.766], ["O", 0.1657, 0.1584, 0.7537], ["O", 0.4637, 0.6845, 0.8219], ["O", 0.6617, 0.2952, 0.6449], ["O", 0.4382, 0.9108, 0.812], ["O", 0.3287, 0.322, 0.6876], ["Pr", 0.0693, 0.6526, 0.933], ["Be", 0.3414, 0.9187, 0.6553], ["Pr", 0.4007, 0.7788, 0.764], ["O", 0.3975, 0.2848, 0.8185], ["O", 0.0695, 0.9721, 0.7015], ["O", 0.0701, 0.1461, 0.8983], ["O", 0.3597, 0.1997, 0.6431], ["Be", 0.3366, 0.537, 0.8994], ["O", 0.0002, 0.9778, 0.6425], ["Be", 0.2984, 0.2833, 0.655], ["O", 0.5904, 0.6531, 0.6871], ["Pr", 0.3081, 0.5286, 0.6808], ["Pr", 0.0112, 0.7871, 0.6677], ["O", 0.9932, 0.4566, 0.9597], ["Pr", 0.6759, 0.047, 0.8201], ["Pr", 0.5217, 0.8701, 0.9228], ["O", 0.8829, 0.6762, 0.9606], ["O", 0.2037, 0.8546, 0.6399], ["O", 0.1107, 0.9445, 0.7897], ["Be", 0.9729, 0.3682, 0.7151], ["O", 0.7819, 0.9662, 0.9188], ["O", 0.5742, 0.9418, 0.8688], ["Pr", 0.7237, 0.6874, 0.9308], ["O", 0.638, 0.8565, 0.783], ["O", 0.6462, 0.6205, 0.8029], ["Be", 0.0809, 0.9707, 0.8206], ["O", 0.3347, 0.9434, 0.9139], ["Pr", 0.1001, 0.4607, 0.8572], ["Be", 0.3896, 0.7678, 0.8275], ["Pr", 0.3788, 0.9808, 0.8637], ["O", 0.3645, 0.9536, 0.687], ["O", 0.6732, 0.1575, 0.7758], ["O", 0.9089, 0.1831, 0.7903], ["O", 0.4364, 0.2288, 0.8739], ["O", 0.5389, 0.5005, 0.9585], ["O", 0.3235, 0.6638, 0.9591], ["Be", 0.6594, 0.1639, 0.9502], ["O", 0.669, 0.8396, 0.9626], ["Pr", 0.0077, 0.1232, 0.6761], ["O", 0.8284, 0.727, 0.713]]}, "structure_after_r2scan": {"lattice_angstrom": [[9.567, 5.524, 0.0], [-9.567, 5.524, 0.0], [0.0, 0.0, 46.473]], "sites_fractional": [["Ga", 0.0003, 0.5019, 0.6049], ["Ga", 0.1708, 0.8353, 0.6014], ["Ga", 0.0018, 0.9988, 0.6038], ["Ga", 0.1675, 0.3307, 0.6037], ["Ga", 0.3278, 0.6617, 0.6022], ["Ga", 0.3374, 0.1713, 0.6046], ["Ga", 0.4978, 0.5017, 0.6027], ["Ga", 0.6695, 0.8351, 0.6014], ["Ga", 0.5002, 0.9996, 0.6005], ["Ga", 0.6669, 0.3293, 0.6064], ["Ga", 0.8227, 0.6621, 0.6059], ["Ga", 0.8385, 0.1723, 0.6063], ["N", 0.1655, 0.6661, 0.5892], ["N", 0.3366, 0.0056, 0.5891], ["N", 0.168, 0.1648, 0.5898], ["N", 0.3302, 0.4977, 0.5892], ["N", 0.4983, 0.8309, 0.5887], ["N", 0.505, 0.3369, 0.5903], ["N", 0.6655, 0.6675, 0.5889], ["N", 0.836, 0.0048, 0.5909], ["N", 0.6704, 0.1662, 0.5908], ["N", 0.8306, 0.4993, 0.5917], ["N", 0.9961, 0.8274, 0.591], ["N", 0.0021, 0.3343, 0.5905], ["Ga", 0.166, 0.6658, 0.5475], ["Ga", 0.3337, 0.0017, 0.5473], ["Ga", 0.1672, 0.1666, 0.5481], ["Ga", 0.3328, 0.4993, 0.5475], ["Ga", 0.4996, 0.8325, 0.5471], ["Ga", 0.5012, 0.3337, 0.5484], ["Ga", 0.667, 0.6664, 0.5474], ["Ga", 0.8342, 0.0019, 0.5483], ["Ga", 0.6684, 0.1679, 0.5483], ["Ga", 0.8326, 0.5001, 0.5491], ["Ga", 0.9983, 0.8318, 0.5484], ["Ga", 0.0004, 0.3334, 0.5485], ["N", 0.0, 0.5, 0.5341], ["N", 0.1667, 0.8333, 0.5341], ["N", 0.0, 0.0, 0.5341], ["N", 0.1667, 0.3333, 0.5341], ["N", 0.3333, 0.6667, 0.5341], ["N", 0.3333, 0.1667, 0.5341], ["N", 0.5, 0.5, 0.5341], ["N", 0.6667, 0.8333, 0.5341], ["N", 0.5, 0.0, 0.5341], ["N", 0.6667, 0.3333, 0.5341], ["N", 0.8333, 0.6667, 0.5341], ["N", 0.8333, 0.1667, 0.5341], ["Ga", 0.0, 0.5, 0.492], ["Ga", 0.1667, 0.8333, 0.492], ["Ga", 0.0, 0.0, 0.492], ["Ga", 0.1667, 0.3333, 0.492], ["Ga", 0.3333, 0.6667, 0.492], ["Ga", 0.3333, 0.1667, 0.492], ["Ga", 0.5, 0.5, 0.492], ["Ga", 0.6667, 0.8333, 0.492], ["Ga", 0.5, 0.0, 0.492], ["Ga", 0.6667, 0.3333, 0.492], ["Ga", 0.8333, 0.6667, 0.492], ["Ga", 0.8333, 0.1667, 0.492], ["N", 0.1667, 0.6667, 0.4782], ["N", 0.3333, 1.0, 0.4782], ["N", 0.1667, 0.1667, 0.4782], ["N", 0.3333, 0.5, 0.4782], ["N", 0.5, 0.8333, 0.4782], ["N", 0.5, 0.3333, 0.4782], ["N", 0.6667, 0.6667, 0.4782], ["N", 0.8333, 1.0, 0.4782], ["N", 0.6667, 0.1667, 0.4782], ["N", 0.8333, 0.5, 0.4782], ["N", 0.0, 0.8333, 0.4782], ["N", 1.0, 0.3333, 0.4782], ["Ga", 0.1667, 0.6667, 0.4361], ["Ga", 0.3333, 1.0, 0.4361], ["Ga", 0.1667, 0.1667, 0.4361], ["Ga", 0.3333, 0.5, 0.4361], ["Ga", 0.5, 0.8333, 0.4361], ["Ga", 0.5, 0.3333, 0.4361], ["Ga", 0.6667, 0.6667, 0.4361], ["Ga", 0.8333, 1.0, 0.4361], ["Ga", 0.6667, 0.1667, 0.4361], ["Ga", 0.8333, 0.5, 0.4361], ["Ga", 0.0, 0.8333, 0.4361], ["Ga", 1.0, 0.3333, 0.4361], ["N", 0.0, 0.5, 0.4223], ["N", 0.1667, 0.8333, 0.4223], ["N", 0.0, 0.0, 0.4223], ["N", 0.1667, 0.3333, 0.4223], ["N", 0.3333, 0.6667, 0.4223], ["N", 0.3333, 0.1667, 0.4223], ["N", 0.5, 0.5, 0.4223], ["N", 0.6667, 0.8333, 0.4223], ["N", 0.5, 0.0, 0.4223], ["N", 0.6667, 0.3333, 0.4223], ["N", 0.8333, 0.6667, 0.4223], ["N", 0.8333, 0.1667, 0.4223], ["Ga", 0.0, 0.5, 0.3802], ["Ga", 0.1667, 0.8333, 0.3802], ["Ga", 0.0, 0.0, 0.3802], ["Ga", 0.1667, 0.3333, 0.3802], ["Ga", 0.3333, 0.6667, 0.3802], ["Ga", 0.3333, 0.1667, 0.3802], ["Ga", 0.5, 0.5, 0.3802], ["Ga", 0.6667, 0.8333, 0.3802], ["Ga", 0.5, 0.0, 0.3802], ["Ga", 0.6667, 0.3333, 0.3802], ["Ga", 0.8333, 0.6667, 0.3802], ["Ga", 0.8333, 0.1667, 0.3802], ["N", 0.1667, 0.6667, 0.3664], ["N", 0.3333, 1.0, 0.3664], ["N", 0.1667, 0.1667, 0.3664], ["N", 0.3333, 0.5, 0.3664], ["N", 0.5, 0.8333, 0.3664], ["N", 0.5, 0.3333, 0.3664], ["N", 0.6667, 0.6667, 0.3664], ["N", 0.8333, 1.0, 0.3664], ["N", 0.6667, 0.1667, 0.3664], ["N", 0.8333, 0.5, 0.3664], ["N", 0.0, 0.8333, 0.3664], ["N", 1.0, 0.3333, 0.3664], ["H", 0.3333, 1.0, 0.3445], ["H", 0.1667, 0.1667, 0.3445], ["H", 0.3333, 0.5, 0.3445], ["H", 0.5, 0.8333, 0.3445], ["H", 0.6667, 0.6667, 0.3445], ["H", 0.6667, 0.1667, 0.3445], ["H", 0.8333, 0.5, 0.3445], ["H", 0.0, 0.8333, 0.3445], ["H", 1.0, 0.3333, 0.3445], ["Ga", 0.9954, 0.492, 0.9992], ["Ga", 0.1681, 0.8376, 0.0003], ["Ga", 0.994, 0.0045, 0.0011], ["Ga", 0.1733, 0.339, 0.9995], ["Ga", 0.3319, 0.6693, 0.9986], ["Ga", 0.3336, 0.1633, 0.9983], ["Ga", 0.5061, 0.5028, 0.9973], ["Ga", 0.6624, 0.8298, 0.0015], ["Ga", 0.5009, 0.0017, 0.0009], ["Ga", 0.6664, 0.3327, 0.0016], ["Ga", 0.84, 0.6674, 0.999], ["Ga", 0.8268, 0.1634, 0.0026], ["N", 0.1619, 0.665, 0.0128], ["N", 0.3348, 0.0015, 0.0144], ["N", 0.1689, 0.1688, 0.0123], ["N", 0.3398, 0.5053, 0.0128], ["N", 0.4967, 0.833, 0.0138], ["N", 0.4965, 0.3323, 0.0129], ["N", 0.6711, 0.6663, 0.0133], ["N", 0.828, 0.9981, 0.0155], ["N", 0.6642, 0.1658, 0.0158], ["N", 0.8343, 0.4992, 0.014], ["N", 0.0021, 0.8399, 0.0135], ["N", 0.0006, 0.3289, 0.0137], ["Ga", 0.166, 0.6663, 0.0551], ["Ga", 0.3337, 0.0007, 0.0559], ["Ga", 0.1677, 0.1674, 0.0552], ["Ga", 0.3352, 0.5013, 0.055], ["Ga", 0.4991, 0.8331, 0.0558], ["Ga", 0.4989, 0.3333, 0.0551], ["Ga", 0.6672, 0.6659, 0.0553], ["Ga", 0.8326, 0.9995, 0.0567], ["Ga", 0.666, 0.1664, 0.0568], ["Ga", 0.8339, 0.5003, 0.0557], ["Ga", 0.0001, 0.834, 0.0555], ["Ga", 0.0005, 0.3332, 0.0558], ["N", 0.0, 0.5, 0.0697], ["N", 0.1667, 0.8333, 0.0697], ["N", 0.0, 0.0, 0.0697], ["N", 0.1667, 0.3333, 0.0697], ["N", 0.3333, 0.6667, 0.0697], ["N", 0.3333, 0.1667, 0.0697], ["N", 0.5, 0.5, 0.0697], ["N", 0.6667, 0.8333, 0.0697], ["N", 0.5, 0.0, 0.0697], ["N", 0.6667, 0.3333, 0.0697], ["N", 0.8333, 0.6667, 0.0697], ["N", 0.8333, 0.1667, 0.0697], ["Ga", 0.0, 0.5, 0.1118], ["Ga", 0.1667, 0.8333, 0.1118], ["Ga", 0.0, 0.0, 0.1118], ["Ga", 0.1667, 0.3333, 0.1118], ["Ga", 0.3333, 0.6667, 0.1118], ["Ga", 0.3333, 0.1667, 0.1118], ["Ga", 0.5, 0.5, 0.1118], ["Ga", 0.6667, 0.8333, 0.1118], ["Ga", 0.5, 0.0, 0.1118], ["Ga", 0.6667, 0.3333, 0.1118], ["Ga", 0.8333, 0.6667, 0.1118], ["Ga", 0.8333, 0.1667, 0.1118], ["N", 0.1667, 0.6667, 0.1255], ["N", 0.3333, 1.0, 0.1255], ["N", 0.1667, 0.1667, 0.1255], ["N", 0.3333, 0.5, 0.1255], ["N", 0.5, 0.8333, 0.1255], ["N", 0.5, 0.3333, 0.1255], ["N", 0.6667, 0.6667, 0.1255], ["N", 0.8333, 1.0, 0.1255], ["N", 0.6667, 0.1667, 0.1255], ["N", 0.8333, 0.5, 0.1255], ["N", 0.0, 0.8333, 0.1255], ["N", 1.0, 0.3333, 0.1255], ["Ga", 0.1667, 0.6667, 0.1677], ["Ga", 0.3333, 1.0, 0.1677], ["Ga", 0.1667, 0.1667, 0.1677], ["Ga", 0.3333, 0.5, 0.1677], ["Ga", 0.5, 0.8333, 0.1677], ["Ga", 0.5, 0.3333, 0.1677], ["Ga", 0.6667, 0.6667, 0.1677], ["Ga", 0.8333, 1.0, 0.1677], ["Ga", 0.6667, 0.1667, 0.1677], ["Ga", 0.8333, 0.5, 0.1677], ["Ga", 0.0, 0.8333, 0.1677], ["Ga", 1.0, 0.3333, 0.1677], ["N", 0.0, 0.5, 0.1814], ["N", 0.1667, 0.8333, 0.1814], ["N", 0.0, 0.0, 0.1814], ["N", 0.1667, 0.3333, 0.1814], ["N", 0.3333, 0.6667, 0.1814], ["N", 0.3333, 0.1667, 0.1814], ["N", 0.5, 0.5, 0.1814], ["N", 0.6667, 0.8333, 0.1814], ["N", 0.5, 0.0, 0.1814], ["N", 0.6667, 0.3333, 0.1814], ["N", 0.8333, 0.6667, 0.1814], ["N", 0.8333, 0.1667, 0.1814], ["Ga", 0.0, 0.5, 0.2235], ["Ga", 0.1667, 0.8333, 0.2235], ["Ga", 0.0, 0.0, 0.2235], ["Ga", 0.1667, 0.3333, 0.2235], ["Ga", 0.3333, 0.6667, 0.2235], ["Ga", 0.3333, 0.1667, 0.2235], ["Ga", 0.5, 0.5, 0.2235], ["Ga", 0.6667, 0.8333, 0.2235], ["Ga", 0.5, 0.0, 0.2235], ["Ga", 0.6667, 0.3333, 0.2235], ["Ga", 0.8333, 0.6667, 0.2235], ["Ga", 0.8333, 0.1667, 0.2235], ["N", 0.1667, 0.6667, 0.2373], ["N", 0.3333, 1.0, 0.2373], ["N", 0.1667, 0.1667, 0.2373], ["N", 0.3333, 0.5, 0.2373], ["N", 0.5, 0.8333, 0.2373], ["N", 0.5, 0.3333, 0.2373], ["N", 0.6667, 0.6667, 0.2373], ["N", 0.8333, 1.0, 0.2373], ["N", 0.6667, 0.1667, 0.2373], ["N", 0.8333, 0.5, 0.2373], ["N", 0.0, 0.8333, 0.2373], ["N", 1.0, 0.3333, 0.2373], ["H", 0.3333, 1.0, 0.2593], ["H", 0.1667, 0.1667, 0.2593], ["H", 0.3333, 0.5, 0.2593], ["H", 0.5, 0.8333, 0.2593], ["H", 0.6667, 0.6667, 0.2593], ["H", 0.6667, 0.1667, 0.2593], ["H", 0.8333, 0.5, 0.2593], ["H", 0.0, 0.8333, 0.2593], ["H", 1.0, 0.3333, 0.2593], ["O", 0.498, 0.5263, 0.642], ["O", 0.0425, 0.3708, 0.6881], ["O", 0.4918, 0.668, 0.9038], ["O", 0.2358, 0.7244, 0.8427], ["O", 0.9841, 0.8002, 0.9082], ["Pr", 0.5535, 0.6122, 0.856], ["Pr", 0.9389, 0.7134, 0.8634], ["Be", 0.1332, 0.6838, 0.8156], ["O", 0.5311, 0.9344, 0.7224], ["O", 0.4849, 0.9564, 0.6409], ["O", 0.8807, 0.2469, 0.8575], ["O", 0.3285, 0.1346, 0.9572], ["Be", 0.5146, 0.3078, 0.8433], ["Pr", 0.1119, 0.0101, 0.9306], ["O", 0.7165, 0.4591, 0.7853], ["O", 0.1884, 0.3683, 0.9597], ["O", 0.1716, 0.7468, 0.7854], ["Be", 0.9285, 0.9162, 0.7221], ["O", 0.7769, 0.7853, 0.8667], ["O", 0.8023, 0.9494, 0.7022], ["O", 0.3526, 0.6848, 0.6423], ["O", 0.7508, 0.4832, 0.7192], ["Pr", 0.3014, 0.384, 0.783], ["O", 0.3144, 0.463, 0.8715], ["Pr", 0.5859, 0.4193, 0.6735], ["O", 0.634, 0.8173, 0.6411], ["O", 0.6698, 0.1928, 0.9162], ["O", 0.9637, 0.0328, 0.9618], ["Pr", 0.3082, 0.1376, 0.7207], ["O", 0.1431, 0.3433, 0.8211], ["Be", 0.1175, 0.6278, 0.7222], ["Be", 0.5519, 0.7112, 0.795], ["Be", 0.3841, 0.8627, 0.7077], ["O", 0.8056, 0.2641, 0.7179], ["Be", 0.6276, 0.6769, 0.6534], ["O", 0.0093, 0.4999, 0.6436], ["O", 0.1977, 0.5133, 0.914], ["Be", 0.7244, 0.7862, 0.6999], ["Pr", 0.7365, 0.3366, 0.877], ["O", 0.6568, 0.469, 0.8427], ["Pr", 0.8456, 0.0193, 0.8736], ["O", 0.1952, 0.867, 0.9607], ["Be", 0.7052, 0.3268, 0.7197], ["Pr", 0.4836, 0.1905, 0.7861], ["Be", 0.677, 0.5188, 0.8111], ["O", 0.0404, 0.4841, 0.7393], ["Be", 0.2432, 0.5201, 0.9468], ["O", 0.4501, 0.6149, 0.7657], ["O", 0.0094, 0.0753, 0.8296], ["Pr", 0.7634, 0.0426, 0.7497], ["Be", 0.8755, 0.6306, 0.7162], ["O", 0.5591, 0.2366, 0.706], ["Pr", 0.6366, 0.5718, 0.753], ["O", 0.1425, 0.9528, 0.8496], ["Be", 0.3481, 0.9877, 0.9482], ["Pr", 0.8956, 0.4056, 0.7818], ["O", 0.7806, 0.6638, 0.6461], ["Be", 0.4953, 0.8175, 0.6416], ["O", 0.7874, 0.1336, 0.9626], ["O", 0.1881, 0.3256, 0.6436], ["O", 0.5004, 0.0183, 0.9605], ["O", 0.3167, 0.9898, 0.7584], ["Be", 0.0089, 0.2026, 0.8143], ["Pr", 0.2253, 0.2316, 0.8582], ["O", 0.8624, 0.2032, 0.6472], ["O", 0.0239, 0.6776, 0.7085], ["Pr", 0.6285, 0.1076, 0.6794], ["Be", 0.1913, 0.8935, 0.7789], ["O", 0.5732, 0.2003, 0.8355], ["Be", 0.966, 0.3641, 0.6581], ["O", 0.6616, 0.3021, 0.9633], ["O", 0.6817, 0.5057, 0.9016], ["O", 0.9925, 0.5513, 0.8224], ["O", 0.2796, 0.7044, 0.7157], ["Pr", 0.9848, 0.2722, 0.933], ["Be", 0.8006, 0.9909, 0.9531], ["O", 0.9629, 0.5343, 0.8872], ["O", 0.4598, 0.3444, 0.753], ["Pr", 0.5208, 0.3251, 0.9308], ["O", 0.9231, 0.9619, 0.753], ["Be", 0.0625, 0.0352, 0.7687], ["O", 0.1776, 0.1789, 0.7581], ["O", 0.4467, 0.6937, 0.8206], ["O", 0.6602, 0.3006, 0.6458], ["O", 0.4312, 0.9302, 0.8134], ["O", 0.3268, 0.3273, 0.6882], ["Pr", 0.0641, 0.6588, 0.9335], ["Be", 0.3378, 0.9215, 0.6555], ["Pr", 0.3979, 0.8062, 0.7648], ["O", 0.4021, 0.3051, 0.8196], ["O", 0.0701, 0.9895, 0.7031], ["O", 0.0738, 0.1585, 0.8987], ["O", 0.3571, 0.2027, 0.6436], ["Be", 0.3402, 0.5497, 0.8992], ["O", 0.0007, 0.9899, 0.6429], ["Be", 0.2951, 0.2848, 0.6557], ["O", 0.5919, 0.6605, 0.6882], ["Pr", 0.3024, 0.5306, 0.6793], ["Pr", 0.0135, 0.8076, 0.6685], ["O", 0.9922, 0.4614, 0.9598], ["Pr", 0.6748, 0.0613, 0.8202], ["Pr", 0.5311, 0.8875, 0.9214], ["O", 0.8796, 0.6779, 0.9605], ["O", 0.1989, 0.8545, 0.6404], ["O", 0.1023, 0.954, 0.7918], ["Be", 0.9646, 0.3769, 0.7152], ["O", 0.7874, 0.9805, 0.9193], ["O", 0.5868, 0.9582, 0.8685], ["Pr", 0.7258, 0.697, 0.9292], ["O", 0.6287, 0.8763, 0.7835], ["O", 0.6377, 0.6319, 0.8032], ["Be", 0.0783, 0.9839, 0.8228], ["O", 0.3405, 0.9513, 0.9135], ["Pr", 0.1043, 0.4775, 0.8586], ["Be", 0.3814, 0.7834, 0.8277], ["Pr", 0.3798, 0.9983, 0.8638], ["O", 0.3582, 0.9567, 0.6873], ["O", 0.6748, 0.1783, 0.7758], ["O", 0.9025, 0.192, 0.7921], ["O", 0.4352, 0.2407, 0.8748], ["O", 0.54, 0.5071, 0.9582], ["O", 0.3186, 0.6674, 0.959], ["Be", 0.6629, 0.1716, 0.9503], ["O", 0.6711, 0.8449, 0.9621], ["Pr", 0.0019, 0.1323, 0.6769], ["O", 0.8303, 0.7459, 0.7155]]}, "definitions": "The barrier for holes is the channel's valence edge less the insulator's, and that for electrons is the insulator's conduction edge less the channel's. By our own rule, the glass's valence edge passes over one filled level for every 20 anions, which in oxides usually puts it 0.2 to 0.7 eV under the highest, and with nitrogen can put it further. Its conduction edge passes over up to as many empty levels that are spread over fewer than ten atoms.", "run_times": ["r²SCAN and HSE06 on the channel's crystal in our DFT code (4 atoms): 11 s on 16 vCPUs (Intel Xeon).", "melt, quench and vibrations of the glass with PET-MAD, 6 runs (108 atoms): 1,600 to 2,698 s each on 4 vCPUs (AMD EPYC).", "r²SCAN relaxation of the glass in our DFT code, 6 runs (108 atoms): 219 to 462 s each on 16 vCPUs (Intel Xeon).", "levels of the glass in our DFT code, once with HSE06 and twice with dielectric-dependent PBE0, 6 runs (108 atoms): 269 to 442 s each on 16 vCPUs (Intel Xeon).", "melt and quench of the insulator on the channel with PET-MAD, 10 runs (294 atoms): 1,311 to 3,150 s each on 16 vCPUs (AMD EPYC).", "r²SCAN relaxation of the stack in our DFT code, 10 runs (384 atoms): 523 to 1,218 s each on 16 vCPUs (Intel Xeon)."]}